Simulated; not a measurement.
{"formula": "LiAl(NH2)4", "space_group": "P2_1/c", "property": "point defect", "of": {"defect": "Li vacancy"}, "method": {"name": "DD-RSH-CAM supercell at one k-point, with the atoms held where r²SCAN+rVV10 left them after a search in PBEsol, and corrected for its size", "program": "VASP 6.6.1, with our DFT code for the band gap and the permittivities, and pydefect 0.10.1 for the correction"}, "notes": ["Charges from +1 to −1 were calculated, in a supercell of 112 atoms whose images lie 10.1 Å apart. There, at one mean-value k-point, away from Γ, VASP relaxed seven defect structures with PBEsol, and then, with r²SCAN+rVV10, the best at each charge that the defect held. A relaxation stops, often at its first step in the second functional, once it is predicted to gain under 4 meV more in the first or 8 meV in the second, and that gain is counted. One that runs out of steps may have up to 50 meV left. The size correction (after Kumagai and Oba) uses a static permittivity of 3.7 to 4.4 by axis.", "Only the nearest neighbours are listed, so longer bonds may be left out.", "The remaining notes are on the crystal's structure and ground state.", "The gap in r²SCAN+rVV10 is typically 20 to 30% too narrow, by our tests."], "caution": "Some of these results are doubtful; see the notes after them.", "structure": {"cell": {"a": 7.173, "b": 7.07, "c": 11.601, "beta": 126.99}, "sites": [["Li", "4e", 0.1507, 0.0384, 0.3772], ["Al", "4e", 0.3631, 0.7373, 0.3569], ["N", "4e", 0.2063, 0.5404, 0.2252], ["N", "4e", 0.2578, 0.7409, 0.969], ["N", "4e", 0.2618, 0.5381, 0.75], ["N", "4e", 0.3113, 0.2382, 0.017], ["H", "4e", 0.1023, 0.6953, 0.4274], ["H", "4e", 0.1421, 0.5592, 0.6422], ["H", "4e", 0.2088, 0.5474, 0.1385], ["H", "4e", 0.2368, 0.2498, 0.5686], ["H", "4e", 0.2461, 0.115, 0.9605], ["H", "4e", 0.2525, 0.0942, 0.7633], ["H", "4e", 0.3657, 0.7203, 0.5742], ["H", "4e", 0.3913, 0.038, 0.2605]], "relaxed_in": "r²SCAN+rVV10", "starting_structure": "a calculated one from the Open Quantum Materials Database"}, "values": {"host_band_gap_eV": 7.44, "stable_charges": [0, -1], "further_charges_may_be_stable": true, "transition_levels": [{"charges": "0/-1", "above_valence_band_eV": 3.09, "below_conduction_band_eV": 4.34}]}, "ground_state": {"method": "r²SCAN+rVV10", "program": "our DFT code", "energy_above_hull_meV_per_atom": 0, "magnetic_order": "none"}, "notes_on_the_results": {"notes": ["VASP then ran DD-RSH-CAM on three of the defect's structures and on the perfect cell, with the atoms held. Those are the states that were stable in r²SCAN or might become so, and the hybrid hasn't tested any other charge. The valence-band top is the perfect cell's highest level, moved by r²SCAN's step from its k-point to the true top, and the gap of 7.4 eV is DD-RSH-CAM's by our DFT code. DD-RSH-CAM's share of exact exchange falls from 100% at short range to 39% at long range, which is the inverse of the crystal's electronic permittivity, and is half way between at 0.4 Å.", "As the Fermi level rises through the gap, the defect's charge goes from 0 to −1. (0/−1) lies 3.09 eV above the valence-band top and 4.34 eV below the conduction-band bottom. No positive state was found to be stable in the gap (but no starting structure put a second hole into the first one's distortion).", "Counting from the valence-band top, the study from r²SCAN+rVV10's energies, in HSE06's gap of 5.0 eV, has (0/−1) at 2.20 eV. That puts (0/−1) 2.81 eV below HSE06's conduction-band bottom. That study's energy at a charge of 0 isn't plain r²SCAN's, whose self-interaction tends to spread a carrier. The trapped hole's energy is taken from its orbital, as calculated in the same structure without that carrier.", "At a charge of −1, one H atom nearby moves 1.3 Å towards the site, and then has 1 N at 1.02 Å, while 3 other H atoms move 1.0 to 1.1 Å. At a charge of 0, with one unpaired electron and 87% of the atoms' spin on one N, one H atom nearby moves 1.4 Å towards the site, and then has 1 N at 1.03 Å, while 2 other H atoms move 1.2 to 1.3 Å.", "At a charge of 0, DD-RSH-CAM leaves a force of 0.8 eV/Å, net of any in the perfect cell, on an atom, so that state might gain up to some tenths of an eV by relaxing. With self-interaction taken out, the study in r²SCAN traps a hole 2.20 eV from the valence-band top, at a charge of 0. Methods can differ by half an eV or more on such a carrier, even on one structure.", "The remaining notes are on the crystal's structure and ground state.", "Learned potentials relaxed some other structures of this formula and put them higher, and DFT didn't calculate them, so one may still be lower."], "on_the_method": {"known_error": "This sort of defect wasn't checked systematically, but donors' levels deeper than 0.1 eV were 0.4 eV from measured ones on average, and anion vacancies' 0.2 eV."}}, "run_times": {"this_property": ["Our DFT code, r²SCAN DFPT permittivity and Born charges with their ground state (56 atoms, 24 k-points, further k-points of its own for the field's response): 22 s on 16 vCPUs (Intel Xeon).", "Our DFT code, RPA@r²SCAN dielectric matrix at one q-point with its ground state (56 atoms, 2 k-points, 1,960 empty bands, 150 eV screening cutoff): 3.3 min on 16 vCPUs (Intel Xeon).", "Our DFT code, DD-RSH-CAM single point (56 atoms, 12 k-points): 92 s on 16 vCPUs (Intel Xeon).", "Our DFT code, r²SCAN single point, 2 runs (56 atoms): 7 s (96 k-points) and 12 s (24 k-points) on 16 vCPUs.", "Our DFT code, r²SCAN single point with band energies, 3 runs (56 atoms): from 5 s (24 k-points, bands at 5 k-points) to 14 s (48 k-points, bands at 4 k-points) on 16 vCPUs, summing to 28 s.", "Our DFT code, HSE06 single point (56 atoms, 12 k-points): 1.9 min on 16 vCPUs (Intel Xeon).", "Our DFT code, r²SCAN DFPT Γ-point phonons, permittivity and Born charges with their ground state (56 atoms, 24 k-points, further k-points of its own for the field's response): 1.9 min on 16 vCPUs (Intel Xeon).", "pydefect, finite-size charge corrections, 18 runs: 2 to 11 s each on 4 vCPUs (AMD EPYC), summing to 67 s.", "Its runs, timed or not, include those on the perfect crystal, and the semilocal search for the defect's structures."]}}